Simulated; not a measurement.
{"material": "amorphous Hf₀.₆B₀.₄O₁.₈ on GaN", "family": "amorphous insulators on GaN and silicon carbide", "design": {"channel": "GaN", "host": "Hf", "guest": "B", "share": 0.4, "nitrogen": 0}, "what": "one periodic stack of amorphous Hf₀.₆B₀.₄O₁.₈ and GaN(0001), with two interfaces", "formula": "Ga120Hf24B16H18N120O81", "method": "Quenched from the melt with the learned potential PET-MAD, and partly relaxed in r²SCAN with the channel's inner planes held. The barriers use this stack's line-up, HSE06 edges for the channel, and dielectric-dependent PBE0 edges for the vibrating glass. The channel is two mirrored halves, whose backs are capped with hydrogen and face each other across a gap.", "check_against_measurements": {"summary": "Barriers for holes were compared with 18 photoemission values from three groups, mostly of simple oxides on GaN. A change of insulator within one group's values was 0.63 eV off, against 1.03 eV for predicting no change, but among the metal oxides alone it was hardly better than predicting no change. Barriers for electrons failed the same check (1.6 eV off, no better than no change), and oxynitrides, the interface's own dipole and the other properties are unchecked.", "properties": {"barrier for holes": {"bar": "missed, with an error in a change of 0.63 eV, where 0.5 was allowed and predicting no change gives 1.03", "least_change_taken_as_resolved": "0.65 eV"}}, "failed": {"barrier for electrons": "an error in a change of 1.63 eV, against a bar of 0.50 and 1.60 for predicting no change"}}, "known_limit": "Against 12 measured cases on GaN and SiC, ten of this method's conduction edges were within about 0.8 eV, as often high as low. MgO's was about 3 eV too low, and that of an oxide of Al and Ti 1.5 eV too high. So a change in the barrier for electrons between insulators was no better than predicting none.", "caveats": ["By our own rule, a cell is partly crystallised if its cations' strongest Bragg peak is over half a perfect crystal's. Glassy ones have 0.15 to 0.4 of it, and some lie between.", "The hybrid's gaps of these glasses can miss those of real films by about 2 eV either way. Silica's is 9.9 eV against a measured 8.9 (Afanas'ev and Stesmans, 2000), and MgO's barriers on GaN are 2.3 eV for holes and 0.1 for electrons, against a measured 1.2 and 2.8 (Supardan and colleagues, 2019)."], "against_photoemission": "This very pair wasn't compared. In the check's HfO₂ on GaN, the barrier for holes is 0.31 eV above the median of 2 series of measurements (whose values span 1.3 eV). This design may miss by another amount.", "quench_ps": 14.1, "partly_crystallised": false, "strongest_bragg_peak_of_the_cations": 0.211, "barriers_ev": {"electrons": 2.648, "holes": 1.208}, "r2scan_gap_at_one_k_point_ev": 2.026, "largest_force_left_ev_angstrom": 0.128, "structure_from_learned_potential": {"lattice_angstrom": [[9.567, 5.524, 0.0], [-9.567, 5.524, 0.0], [0.0, 0.0, 47.54]], "sites_fractional": [["Ga", 0.0025, 0.4982, 0.586], ["Ga", 0.1732, 0.8399, 0.5916], ["Ga", 0.0035, 0.9997, 0.5904], ["Ga", 0.1683, 0.3302, 0.59], ["Ga", 0.335, 0.6707, 0.5903], ["Ga", 0.3394, 0.1646, 0.5901], ["Ga", 0.5048, 0.5, 0.5924], ["Ga", 0.6692, 0.8342, 0.5913], ["Ga", 0.5056, 0.9984, 0.5913], ["Ga", 0.6684, 0.3274, 0.5903], ["Ga", 0.8432, 0.662, 0.5922], ["Ga", 0.8369, 0.1672, 0.5876], ["N", 0.1676, 0.6705, 0.5765], ["N", 0.3399, 0.9977, 0.5766], ["N", 0.1705, 0.1644, 0.5769], ["N", 0.3366, 0.5015, 0.5784], ["N", 0.505, 0.8325, 0.5767], ["N", 0.5041, 0.3345, 0.5777], ["N", 0.6759, 0.6679, 0.579], ["N", 0.8363, 0.9987, 0.5769], ["N", 0.6692, 0.1644, 0.5748], ["N", 0.8324, 0.4968, 0.5764], ["N", 0.0016, 0.8313, 0.5778], ["N", 0.0036, 0.332, 0.5751], ["Ga", 0.1677, 0.6686, 0.5354], ["Ga", 0.3345, 0.9993, 0.5359], ["Ga", 0.1671, 0.166, 0.5358], ["Ga", 0.3341, 0.5005, 0.5363], ["Ga", 0.5012, 0.8342, 0.5359], ["Ga", 0.5007, 0.3336, 0.5362], ["Ga", 0.6684, 0.667, 0.5368], ["Ga", 0.8333, 0.9991, 0.5357], ["Ga", 0.6663, 0.1661, 0.5349], ["Ga", 0.8319, 0.4995, 0.5354], ["Ga", 1.0, 0.8325, 0.5362], ["Ga", 0.0003, 0.3325, 0.5345], ["N", 0.0, 0.5, 0.5221], ["N", 0.1667, 0.8333, 0.5221], ["N", 0.0, 0.0, 0.5221], ["N", 0.1667, 0.3333, 0.5221], ["N", 0.3333, 0.6667, 0.5221], ["N", 0.3333, 0.1667, 0.5221], ["N", 0.5, 0.5, 0.5221], ["N", 0.6667, 0.8333, 0.5221], ["N", 0.5, 0.0, 0.5221], ["N", 0.6667, 0.3333, 0.5221], ["N", 0.8333, 0.6667, 0.5221], ["N", 0.8333, 0.1667, 0.5221], ["Ga", 0.0, 0.5, 0.4809], ["Ga", 0.1667, 0.8333, 0.4809], ["Ga", 0.0, 0.0, 0.4809], ["Ga", 0.1667, 0.3333, 0.4809], ["Ga", 0.3333, 0.6667, 0.4809], ["Ga", 0.3333, 0.1667, 0.4809], ["Ga", 0.5, 0.5, 0.4809], ["Ga", 0.6667, 0.8333, 0.4809], ["Ga", 0.5, 0.0, 0.4809], ["Ga", 0.6667, 0.3333, 0.4809], ["Ga", 0.8333, 0.6667, 0.4809], ["Ga", 0.8333, 0.1667, 0.4809], ["N", 0.1667, 0.6667, 0.4675], ["N", 0.3333, 1.0, 0.4675], ["N", 0.1667, 0.1667, 0.4675], ["N", 0.3333, 0.5, 0.4675], ["N", 0.5, 0.8333, 0.4675], ["N", 0.5, 0.3333, 0.4675], ["N", 0.6667, 0.6667, 0.4675], ["N", 0.8333, 1.0, 0.4675], ["N", 0.6667, 0.1667, 0.4675], ["N", 0.8333, 0.5, 0.4675], ["N", 0.0, 0.8333, 0.4675], ["N", 1.0, 0.3333, 0.4675], ["Ga", 0.1667, 0.6667, 0.4263], ["Ga", 0.3333, 1.0, 0.4263], ["Ga", 0.1667, 0.1667, 0.4263], ["Ga", 0.3333, 0.5, 0.4263], ["Ga", 0.5, 0.8333, 0.4263], ["Ga", 0.5, 0.3333, 0.4263], ["Ga", 0.6667, 0.6667, 0.4263], ["Ga", 0.8333, 1.0, 0.4263], ["Ga", 0.6667, 0.1667, 0.4263], ["Ga", 0.8333, 0.5, 0.4263], ["Ga", 0.0, 0.8333, 0.4263], ["Ga", 1.0, 0.3333, 0.4263], ["N", 0.0, 0.5, 0.4128], ["N", 0.1667, 0.8333, 0.4128], ["N", 0.0, 0.0, 0.4128], ["N", 0.1667, 0.3333, 0.4128], ["N", 0.3333, 0.6667, 0.4128], ["N", 0.3333, 0.1667, 0.4128], ["N", 0.5, 0.5, 0.4128], ["N", 0.6667, 0.8333, 0.4128], ["N", 0.5, 0.0, 0.4128], ["N", 0.6667, 0.3333, 0.4128], ["N", 0.8333, 0.6667, 0.4128], ["N", 0.8333, 0.1667, 0.4128], ["Ga", 0.0, 0.5, 0.3717], ["Ga", 0.1667, 0.8333, 0.3717], ["Ga", 0.0, 0.0, 0.3717], ["Ga", 0.1667, 0.3333, 0.3717], ["Ga", 0.3333, 0.6667, 0.3717], ["Ga", 0.3333, 0.1667, 0.3717], ["Ga", 0.5, 0.5, 0.3717], ["Ga", 0.6667, 0.8333, 0.3717], ["Ga", 0.5, 0.0, 0.3717], ["Ga", 0.6667, 0.3333, 0.3717], ["Ga", 0.8333, 0.6667, 0.3717], ["Ga", 0.8333, 0.1667, 0.3717], ["N", 0.1667, 0.6667, 0.3582], ["N", 0.3333, 1.0, 0.3582], ["N", 0.1667, 0.1667, 0.3582], ["N", 0.3333, 0.5, 0.3582], ["N", 0.5, 0.8333, 0.3582], ["N", 0.5, 0.3333, 0.3582], ["N", 0.6667, 0.6667, 0.3582], ["N", 0.8333, 1.0, 0.3582], ["N", 0.6667, 0.1667, 0.3582], ["N", 0.8333, 0.5, 0.3582], ["N", 0.0, 0.8333, 0.3582], ["N", 1.0, 0.3333, 0.3582], ["H", 0.3333, 1.0, 0.3367], ["H", 0.1667, 0.1667, 0.3367], ["H", 0.3333, 0.5, 0.3367], ["H", 0.5, 0.8333, 0.3367], ["H", 0.6667, 0.6667, 0.3367], ["H", 0.6667, 0.1667, 0.3367], ["H", 0.8333, 0.5, 0.3367], ["H", 0.0, 0.8333, 0.3367], ["H", 1.0, 0.3333, 0.3367], ["Ga", 0.0012, 0.5084, 0.001], ["Ga", 0.1659, 0.8353, 0.002], ["Ga", 0.0011, 0.0058, 0.0002], ["Ga", 0.1609, 0.3385, 0.0], ["Ga", 0.3363, 0.6707, 0.0025], ["Ga", 0.3318, 0.1633, 0.9986], ["Ga", 0.4951, 0.4952, 0.0003], ["Ga", 0.6685, 0.8381, 0.0029], ["Ga", 0.4928, 0.9966, 0.0006], ["Ga", 0.6627, 0.3318, 0.9996], ["Ga", 0.8344, 0.6749, 0.0003], ["Ga", 0.8306, 0.1752, 0.0], ["N", 0.1691, 0.6699, 0.0147], ["N", 0.3313, 0.0013, 0.0146], ["N", 0.1694, 0.1737, 0.0121], ["N", 0.3315, 0.4996, 0.014], ["N", 0.502, 0.8371, 0.0152], ["N", 0.4976, 0.3306, 0.0132], ["N", 0.6627, 0.6652, 0.013], ["N", 0.835, 0.0096, 0.0138], ["N", 0.6608, 0.1648, 0.0133], ["N", 0.8286, 0.5024, 0.0125], ["N", 0.9999, 0.8386, 0.0146], ["N", 0.9957, 0.3378, 0.014], ["Ga", 0.1671, 0.667, 0.0553], ["Ga", 0.3334, 0.0006, 0.055], ["Ga", 0.1678, 0.1679, 0.0539], ["Ga", 0.3332, 0.4995, 0.0549], ["Ga", 0.5003, 0.8342, 0.0555], ["Ga", 0.4995, 0.3324, 0.0544], ["Ga", 0.6661, 0.6658, 0.0546], ["Ga", 0.8343, 0.0021, 0.0548], ["Ga", 0.6659, 0.1661, 0.0545], ["Ga", 0.8322, 0.5, 0.0542], ["Ga", 0.0, 0.8342, 0.0551], ["Ga", 0.9995, 0.3337, 0.0549], ["N", 0.0, 0.5, 0.0681], ["N", 0.1667, 0.8333, 0.0681], ["N", 0.0, 0.0, 0.0681], ["N", 0.1667, 0.3333, 0.0681], ["N", 0.3333, 0.6667, 0.0681], ["N", 0.3333, 0.1667, 0.0681], ["N", 0.5, 0.5, 0.0681], ["N", 0.6667, 0.8333, 0.0681], ["N", 0.5, 0.0, 0.0681], ["N", 0.6667, 0.3333, 0.0681], ["N", 0.8333, 0.6667, 0.0681], ["N", 0.8333, 0.1667, 0.0681], ["Ga", 0.0, 0.5, 0.1093], ["Ga", 0.1667, 0.8333, 0.1093], ["Ga", 0.0, 0.0, 0.1093], ["Ga", 0.1667, 0.3333, 0.1093], ["Ga", 0.3333, 0.6667, 0.1093], ["Ga", 0.3333, 0.1667, 0.1093], ["Ga", 0.5, 0.5, 0.1093], ["Ga", 0.6667, 0.8333, 0.1093], ["Ga", 0.5, 0.0, 0.1093], ["Ga", 0.6667, 0.3333, 0.1093], ["Ga", 0.8333, 0.6667, 0.1093], ["Ga", 0.8333, 0.1667, 0.1093], ["N", 0.1667, 0.6667, 0.1227], ["N", 0.3333, 1.0, 0.1227], ["N", 0.1667, 0.1667, 0.1227], ["N", 0.3333, 0.5, 0.1227], ["N", 0.5, 0.8333, 0.1227], ["N", 0.5, 0.3333, 0.1227], ["N", 0.6667, 0.6667, 0.1227], ["N", 0.8333, 1.0, 0.1227], ["N", 0.6667, 0.1667, 0.1227], ["N", 0.8333, 0.5, 0.1227], ["N", 0.0, 0.8333, 0.1227], ["N", 1.0, 0.3333, 0.1227], ["Ga", 0.1667, 0.6667, 0.1639], ["Ga", 0.3333, 1.0, 0.1639], ["Ga", 0.1667, 0.1667, 0.1639], ["Ga", 0.3333, 0.5, 0.1639], ["Ga", 0.5, 0.8333, 0.1639], ["Ga", 0.5, 0.3333, 0.1639], ["Ga", 0.6667, 0.6667, 0.1639], ["Ga", 0.8333, 1.0, 0.1639], ["Ga", 0.6667, 0.1667, 0.1639], ["Ga", 0.8333, 0.5, 0.1639], ["Ga", 0.0, 0.8333, 0.1639], ["Ga", 1.0, 0.3333, 0.1639], ["N", 0.0, 0.5, 0.1774], ["N", 0.1667, 0.8333, 0.1774], ["N", 0.0, 0.0, 0.1774], ["N", 0.1667, 0.3333, 0.1774], ["N", 0.3333, 0.6667, 0.1774], ["N", 0.3333, 0.1667, 0.1774], ["N", 0.5, 0.5, 0.1774], ["N", 0.6667, 0.8333, 0.1774], ["N", 0.5, 0.0, 0.1774], ["N", 0.6667, 0.3333, 0.1774], ["N", 0.8333, 0.6667, 0.1774], ["N", 0.8333, 0.1667, 0.1774], ["Ga", 0.0, 0.5, 0.2185], ["Ga", 0.1667, 0.8333, 0.2185], ["Ga", 0.0, 0.0, 0.2185], ["Ga", 0.1667, 0.3333, 0.2185], ["Ga", 0.3333, 0.6667, 0.2185], ["Ga", 0.3333, 0.1667, 0.2185], ["Ga", 0.5, 0.5, 0.2185], ["Ga", 0.6667, 0.8333, 0.2185], ["Ga", 0.5, 0.0, 0.2185], ["Ga", 0.6667, 0.3333, 0.2185], ["Ga", 0.8333, 0.6667, 0.2185], ["Ga", 0.8333, 0.1667, 0.2185], ["N", 0.1667, 0.6667, 0.232], ["N", 0.3333, 1.0, 0.232], ["N", 0.1667, 0.1667, 0.232], ["N", 0.3333, 0.5, 0.232], ["N", 0.5, 0.8333, 0.232], ["N", 0.5, 0.3333, 0.232], ["N", 0.6667, 0.6667, 0.232], ["N", 0.8333, 1.0, 0.232], ["N", 0.6667, 0.1667, 0.232], ["N", 0.8333, 0.5, 0.232], ["N", 0.0, 0.8333, 0.232], ["N", 1.0, 0.3333, 0.232], ["H", 0.3333, 1.0, 0.2534], ["H", 0.1667, 0.1667, 0.2534], ["H", 0.3333, 0.5, 0.2534], ["H", 0.5, 0.8333, 0.2534], ["H", 0.6667, 0.6667, 0.2534], ["H", 0.6667, 0.1667, 0.2534], ["H", 0.8333, 0.5, 0.2534], ["H", 0.0, 0.8333, 0.2534], ["H", 1.0, 0.3333, 0.2534], ["O", 0.4648, 0.9588, 0.9622], ["O", 0.6907, 0.6239, 0.8616], ["O", 0.1439, 0.9023, 0.7815], ["Hf", 0.3657, 0.1378, 0.8624], ["B", 0.5343, 0.4548, 0.7804], ["Hf", 0.0479, 0.9018, 0.816], ["O", 0.4328, 0.3174, 0.7762], ["O", 0.954, 0.6988, 0.825], ["Hf", 0.6062, 0.6726, 0.6571], ["O", 0.3587, 0.0161, 0.7573], ["O", 0.0274, 0.3757, 0.8579], ["O", 0.3031, 0.3406, 0.9158], ["B", 0.516, 0.5395, 0.7333], ["B", 0.2674, 0.9085, 0.7744], ["O", 0.9302, 0.4939, 0.8027], ["O", 0.9296, 0.9881, 0.8057], ["O", 0.3377, 0.7453, 0.625], ["Hf", 0.3715, 0.1893, 0.7444], ["O", 0.36, 0.121, 0.9062], ["O", 0.9516, 0.9101, 0.8578], ["O", 0.4317, 0.33, 0.8523], ["O", 0.0081, 0.5476, 0.9632], ["O", 0.0629, 0.7558, 0.6924], ["O", 0.5866, 0.503, 0.8062], ["Hf", 0.7727, 0.5319, 0.8867], ["O", 0.2081, 0.6764, 0.7135], ["O", 0.7731, 0.0214, 0.8582], ["B", 0.7006, 0.2248, 0.9485], ["B", 0.8861, 0.3663, 0.79], ["B", 0.2768, 0.7028, 0.65], ["O", 0.6669, 0.8417, 0.6314], ["O", 0.9781, 0.9892, 0.6296], ["O", 0.1652, 0.3717, 0.6916], ["Hf", 0.4467, 0.2971, 0.9316], ["O", 0.3406, 0.1351, 0.96], ["O", 0.9855, 0.2514, 0.9095], ["Hf", 0.4962, 0.5296, 0.8397], ["Hf", 0.8036, 0.0557, 0.8157], ["B", 0.2538, 0.0352, 0.6417], ["O", 0.1991, 0.1738, 0.7311], ["O", 0.4584, 0.4475, 0.9618], ["O", 0.9889, 0.0183, 0.9623], ["Hf", 0.6707, 0.0944, 0.8844], ["Hf", 0.0527, 0.1817, 0.7091], ["B", 0.6852, 0.1675, 0.6292], ["O", 0.2126, 0.0335, 0.6686], ["O", 0.4709, 0.6606, 0.9166], ["O", 0.8547, 0.2486, 0.8048], ["O", 0.6352, 0.2918, 0.9602], ["O", 0.3793, 0.6772, 0.9648], ["O", 0.8947, 0.6374, 0.633], ["O", 0.1661, 0.8988, 0.6288], ["O", 0.8595, 0.723, 0.962], ["Hf", 0.8454, 0.9986, 0.6542], ["Hf", 0.0223, 0.8626, 0.6644], ["O", 0.794, 0.2921, 0.8751], ["O", 0.9436, 0.2259, 0.7367], ["Hf", 0.3283, 0.503, 0.9403], ["O", 0.5628, 0.046, 0.6283], ["O", 0.7391, 0.4684, 0.6947], ["O", 0.2681, 0.792, 0.669], ["O", 0.1887, 0.5191, 0.9119], ["Hf", 0.7511, 0.827, 0.8757], ["Hf", 0.0003, 0.3979, 0.9339], ["O", 0.8855, 0.3772, 0.712], ["B", 0.6146, 0.4247, 0.7079], ["Hf", 0.5258, 0.8385, 0.939], ["Hf", 0.3091, 0.9567, 0.9333], ["B", 0.1785, 0.7423, 0.6925], ["O", 0.829, 0.7123, 0.9088], ["O", 0.1361, 0.1423, 0.8726], ["O", 0.9772, 0.0011, 0.6876], ["O", 0.7017, 0.2987, 0.6275], ["O", 0.6973, 0.9108, 0.9109], ["O", 0.5189, 0.0891, 0.8637], ["Hf", 0.4144, 0.782, 0.813], ["Hf", 0.362, 0.6854, 0.8806], ["O", 0.5503, 0.7492, 0.862], ["O", 0.3456, 0.1496, 0.6278], ["O", 0.804, 0.7893, 0.6677], ["O", 0.5272, 0.5216, 0.6304], ["O", 0.6092, 0.4015, 0.9066], ["B", 0.8442, 0.4406, 0.6932], ["O", 0.2193, 0.5654, 0.6594], ["O", 0.1362, 0.8315, 0.9122], ["O", 0.2236, 0.0067, 0.8372], ["O", 0.1429, 0.3873, 0.9627], ["O", 0.8962, 0.501, 0.8524], ["O", 0.8243, 0.2422, 0.9616], ["O", 0.9494, 0.9821, 0.9025], ["O", 0.3199, 0.4958, 0.8665], ["B", 0.9115, 0.3832, 0.8607], ["O", 0.6119, 0.9294, 0.8071], ["O", 0.9956, 0.4879, 0.625], ["O", 0.5706, 0.5241, 0.7074], ["O", 0.481, 0.6972, 0.6818], ["O", 0.6554, 0.1497, 0.9245], ["B", 0.9298, 0.5684, 0.8252], ["O", 0.1275, 0.3093, 0.6272], ["Hf", 0.3046, 0.577, 0.701], ["Hf", 0.9951, 0.693, 0.9374], ["B", 0.8989, 0.3201, 0.7371], ["O", 0.4093, 0.6051, 0.8129], ["O", 0.3161, 0.7647, 0.849], ["B", 0.0207, 0.0141, 0.8776], ["O", 0.1634, 0.8328, 0.9636], ["O", 0.9208, 0.4788, 0.6681], ["O", 0.874, 0.3697, 0.7614], ["O", 0.3978, 0.5457, 0.7337], ["O", 0.9187, 0.1845, 0.6756], ["O", 0.3035, 0.817, 0.7857], ["O", 0.8126, 0.1585, 0.6281], ["B", 0.924, 0.5362, 0.641], ["Hf", 0.0449, 0.3667, 0.6549], ["O", 0.5361, 0.2984, 0.7196], ["Hf", 0.1487, 0.3272, 0.8832], ["Hf", 0.8482, 0.8827, 0.9383], ["O", 0.917, 0.5135, 0.9134], ["O", 0.4087, 0.8669, 0.9094], ["O", 0.5863, 0.542, 0.7571], ["O", 0.6862, 0.856, 0.9641]]}, "structure_after_r2scan": {"lattice_angstrom": [[9.567, 5.524, 0.0], [-9.567, 5.524, 0.0], [0.0, 0.0, 47.54]], "sites_fractional": [["Ga", 0.9993, 0.4977, 0.5865], ["Ga", 0.1697, 0.8394, 0.5916], ["Ga", 0.9989, 0.9977, 0.5907], ["Ga", 0.1645, 0.3289, 0.5903], ["Ga", 0.3307, 0.67, 0.5906], ["Ga", 0.3358, 0.1639, 0.5903], ["Ga", 0.5012, 0.4994, 0.5922], ["Ga", 0.6647, 0.8315, 0.592], ["Ga", 0.5024, 0.9981, 0.5909], ["Ga", 0.6655, 0.3274, 0.5897], ["Ga", 0.8396, 0.661, 0.5921], ["Ga", 0.8337, 0.1662, 0.5876], ["N", 0.1638, 0.6695, 0.5764], ["N", 0.337, 0.9977, 0.5766], ["N", 0.1667, 0.1631, 0.5771], ["N", 0.3328, 0.5008, 0.5785], ["N", 0.5013, 0.8313, 0.5769], ["N", 0.5008, 0.3338, 0.5776], ["N", 0.6727, 0.6669, 0.5789], ["N", 0.8318, 0.997, 0.577], ["N", 0.6667, 0.1641, 0.5745], ["N", 0.8301, 0.4963, 0.5762], ["N", 0.9982, 0.8303, 0.5775], ["N", 0.0005, 0.3317, 0.5752], ["Ga", 0.1671, 0.6684, 0.5356], ["Ga", 0.3342, 0.9994, 0.5359], ["Ga", 0.1666, 0.1659, 0.536], ["Ga", 0.3335, 0.5004, 0.5366], ["Ga", 0.5008, 0.8339, 0.5361], ["Ga", 0.5001, 0.3335, 0.5362], ["Ga", 0.6681, 0.6671, 0.5369], ["Ga", 0.8327, 0.9989, 0.5359], ["Ga", 0.6661, 0.1662, 0.5348], ["Ga", 0.832, 0.4998, 0.5353], ["Ga", 0.9995, 0.8325, 0.5362], ["Ga", 0.0001, 0.3327, 0.5348], ["N", 0.0, 0.5, 0.5221], ["N", 0.1667, 0.8333, 0.5221], ["N", 0.0, 0.0, 0.5221], ["N", 0.1667, 0.3333, 0.5221], ["N", 0.3333, 0.6667, 0.5221], ["N", 0.3333, 0.1667, 0.5221], ["N", 0.5, 0.5, 0.5221], ["N", 0.6667, 0.8333, 0.5221], ["N", 0.5, 0.0, 0.5221], ["N", 0.6667, 0.3333, 0.5221], ["N", 0.8333, 0.6667, 0.5221], ["N", 0.8333, 0.1667, 0.5221], ["Ga", 0.0, 0.5, 0.4809], ["Ga", 0.1667, 0.8333, 0.4809], ["Ga", 0.0, 0.0, 0.4809], ["Ga", 0.1667, 0.3333, 0.4809], ["Ga", 0.3333, 0.6667, 0.4809], ["Ga", 0.3333, 0.1667, 0.4809], ["Ga", 0.5, 0.5, 0.4809], ["Ga", 0.6667, 0.8333, 0.4809], ["Ga", 0.5, 0.0, 0.4809], ["Ga", 0.6667, 0.3333, 0.4809], ["Ga", 0.8333, 0.6667, 0.4809], ["Ga", 0.8333, 0.1667, 0.4809], ["N", 0.1667, 0.6667, 0.4675], ["N", 0.3333, 1.0, 0.4675], ["N", 0.1667, 0.1667, 0.4675], ["N", 0.3333, 0.5, 0.4675], ["N", 0.5, 0.8333, 0.4675], ["N", 0.5, 0.3333, 0.4675], ["N", 0.6667, 0.6667, 0.4675], ["N", 0.8333, 1.0, 0.4675], ["N", 0.6667, 0.1667, 0.4675], ["N", 0.8333, 0.5, 0.4675], ["N", 0.0, 0.8333, 0.4675], ["N", 1.0, 0.3333, 0.4675], ["Ga", 0.1667, 0.6667, 0.4263], ["Ga", 0.3333, 1.0, 0.4263], ["Ga", 0.1667, 0.1667, 0.4263], ["Ga", 0.3333, 0.5, 0.4263], ["Ga", 0.5, 0.8333, 0.4263], ["Ga", 0.5, 0.3333, 0.4263], ["Ga", 0.6667, 0.6667, 0.4263], ["Ga", 0.8333, 1.0, 0.4263], ["Ga", 0.6667, 0.1667, 0.4263], ["Ga", 0.8333, 0.5, 0.4263], ["Ga", 0.0, 0.8333, 0.4263], ["Ga", 1.0, 0.3333, 0.4263], ["N", 0.0, 0.5, 0.4128], ["N", 0.1667, 0.8333, 0.4128], ["N", 0.0, 0.0, 0.4128], ["N", 0.1667, 0.3333, 0.4128], ["N", 0.3333, 0.6667, 0.4128], ["N", 0.3333, 0.1667, 0.4128], ["N", 0.5, 0.5, 0.4128], ["N", 0.6667, 0.8333, 0.4128], ["N", 0.5, 0.0, 0.4128], ["N", 0.6667, 0.3333, 0.4128], ["N", 0.8333, 0.6667, 0.4128], ["N", 0.8333, 0.1667, 0.4128], ["Ga", 0.0, 0.5, 0.3717], ["Ga", 0.1667, 0.8333, 0.3717], ["Ga", 0.0, 0.0, 0.3717], ["Ga", 0.1667, 0.3333, 0.3717], ["Ga", 0.3333, 0.6667, 0.3717], ["Ga", 0.3333, 0.1667, 0.3717], ["Ga", 0.5, 0.5, 0.3717], ["Ga", 0.6667, 0.8333, 0.3717], ["Ga", 0.5, 0.0, 0.3717], ["Ga", 0.6667, 0.3333, 0.3717], ["Ga", 0.8333, 0.6667, 0.3717], ["Ga", 0.8333, 0.1667, 0.3717], ["N", 0.1667, 0.6667, 0.3582], ["N", 0.3333, 1.0, 0.3582], ["N", 0.1667, 0.1667, 0.3582], ["N", 0.3333, 0.5, 0.3582], ["N", 0.5, 0.8333, 0.3582], ["N", 0.5, 0.3333, 0.3582], ["N", 0.6667, 0.6667, 0.3582], ["N", 0.8333, 1.0, 0.3582], ["N", 0.6667, 0.1667, 0.3582], ["N", 0.8333, 0.5, 0.3582], ["N", 0.0, 0.8333, 0.3582], ["N", 1.0, 0.3333, 0.3582], ["H", 0.3333, 1.0, 0.3367], ["H", 0.1667, 0.1667, 0.3367], ["H", 0.3333, 0.5, 0.3367], ["H", 0.5, 0.8333, 0.3367], ["H", 0.6667, 0.6667, 0.3367], ["H", 0.6667, 0.1667, 0.3367], ["H", 0.8333, 0.5, 0.3367], ["H", 0.0, 0.8333, 0.3367], ["H", 1.0, 0.3333, 0.3367], ["Ga", 0.0022, 0.5073, 0.0007], ["Ga", 0.1676, 0.834, 0.0014], ["Ga", 0.0019, 0.0051, 0.9994], ["Ga", 0.1623, 0.3376, 0.9995], ["Ga", 0.3382, 0.6701, 0.0014], ["Ga", 0.3331, 0.1622, 0.9976], ["Ga", 0.4968, 0.4942, 0.9998], ["Ga", 0.6695, 0.8373, 0.0018], ["Ga", 0.4947, 0.9959, 0.9996], ["Ga", 0.6642, 0.3304, 0.9992], ["Ga", 0.8355, 0.6743, 0.9997], ["Ga", 0.8322, 0.1744, 0.0001], ["N", 0.1708, 0.6687, 0.0143], ["N", 0.3331, 0.0005, 0.0139], ["N", 0.1705, 0.1727, 0.0117], ["N", 0.3331, 0.499, 0.0135], ["N", 0.5033, 0.8363, 0.0146], ["N", 0.4988, 0.3294, 0.0128], ["N", 0.6641, 0.6649, 0.0126], ["N", 0.836, 0.0083, 0.0134], ["N", 0.6622, 0.164, 0.0132], ["N", 0.8299, 0.5021, 0.0122], ["N", 0.0014, 0.838, 0.014], ["N", 0.9978, 0.3376, 0.0138], ["Ga", 0.1675, 0.667, 0.055], ["Ga", 0.3337, 0.0006, 0.0546], ["Ga", 0.1679, 0.1677, 0.0536], ["Ga", 0.3332, 0.4996, 0.0545], ["Ga", 0.5004, 0.8342, 0.0551], ["Ga", 0.4995, 0.3321, 0.0541], ["Ga", 0.6661, 0.6658, 0.0543], ["Ga", 0.8343, 0.0019, 0.0545], ["Ga", 0.6658, 0.1659, 0.0544], ["Ga", 0.8323, 0.5001, 0.0541], ["Ga", 0.0003, 0.8342, 0.0547], ["Ga", 0.9999, 0.3337, 0.0547], ["N", 0.0, 0.5, 0.0681], ["N", 0.1667, 0.8333, 0.0681], ["N", 0.0, 0.0, 0.0681], ["N", 0.1667, 0.3333, 0.0681], ["N", 0.3333, 0.6667, 0.0681], ["N", 0.3333, 0.1667, 0.0681], ["N", 0.5, 0.5, 0.0681], ["N", 0.6667, 0.8333, 0.0681], ["N", 0.5, 0.0, 0.0681], ["N", 0.6667, 0.3333, 0.0681], ["N", 0.8333, 0.6667, 0.0681], ["N", 0.8333, 0.1667, 0.0681], ["Ga", 0.0, 0.5, 0.1093], ["Ga", 0.1667, 0.8333, 0.1093], ["Ga", 0.0, 0.0, 0.1093], ["Ga", 0.1667, 0.3333, 0.1093], ["Ga", 0.3333, 0.6667, 0.1093], ["Ga", 0.3333, 0.1667, 0.1093], ["Ga", 0.5, 0.5, 0.1093], ["Ga", 0.6667, 0.8333, 0.1093], ["Ga", 0.5, 0.0, 0.1093], ["Ga", 0.6667, 0.3333, 0.1093], ["Ga", 0.8333, 0.6667, 0.1093], ["Ga", 0.8333, 0.1667, 0.1093], ["N", 0.1667, 0.6667, 0.1227], ["N", 0.3333, 1.0, 0.1227], ["N", 0.1667, 0.1667, 0.1227], ["N", 0.3333, 0.5, 0.1227], ["N", 0.5, 0.8333, 0.1227], ["N", 0.5, 0.3333, 0.1227], ["N", 0.6667, 0.6667, 0.1227], ["N", 0.8333, 1.0, 0.1227], ["N", 0.6667, 0.1667, 0.1227], ["N", 0.8333, 0.5, 0.1227], ["N", 0.0, 0.8333, 0.1227], ["N", 1.0, 0.3333, 0.1227], ["Ga", 0.1667, 0.6667, 0.1639], ["Ga", 0.3333, 1.0, 0.1639], ["Ga", 0.1667, 0.1667, 0.1639], ["Ga", 0.3333, 0.5, 0.1639], ["Ga", 0.5, 0.8333, 0.1639], ["Ga", 0.5, 0.3333, 0.1639], ["Ga", 0.6667, 0.6667, 0.1639], ["Ga", 0.8333, 1.0, 0.1639], ["Ga", 0.6667, 0.1667, 0.1639], ["Ga", 0.8333, 0.5, 0.1639], ["Ga", 0.0, 0.8333, 0.1639], ["Ga", 1.0, 0.3333, 0.1639], ["N", 0.0, 0.5, 0.1774], ["N", 0.1667, 0.8333, 0.1774], ["N", 0.0, 0.0, 0.1774], ["N", 0.1667, 0.3333, 0.1774], ["N", 0.3333, 0.6667, 0.1774], ["N", 0.3333, 0.1667, 0.1774], ["N", 0.5, 0.5, 0.1774], ["N", 0.6667, 0.8333, 0.1774], ["N", 0.5, 0.0, 0.1774], ["N", 0.6667, 0.3333, 0.1774], ["N", 0.8333, 0.6667, 0.1774], ["N", 0.8333, 0.1667, 0.1774], ["Ga", 0.0, 0.5, 0.2185], ["Ga", 0.1667, 0.8333, 0.2185], ["Ga", 0.0, 0.0, 0.2185], ["Ga", 0.1667, 0.3333, 0.2185], ["Ga", 0.3333, 0.6667, 0.2185], ["Ga", 0.3333, 0.1667, 0.2185], ["Ga", 0.5, 0.5, 0.2185], ["Ga", 0.6667, 0.8333, 0.2185], ["Ga", 0.5, 0.0, 0.2185], ["Ga", 0.6667, 0.3333, 0.2185], ["Ga", 0.8333, 0.6667, 0.2185], ["Ga", 0.8333, 0.1667, 0.2185], ["N", 0.1667, 0.6667, 0.232], ["N", 0.3333, 1.0, 0.232], ["N", 0.1667, 0.1667, 0.232], ["N", 0.3333, 0.5, 0.232], ["N", 0.5, 0.8333, 0.232], ["N", 0.5, 0.3333, 0.232], ["N", 0.6667, 0.6667, 0.232], ["N", 0.8333, 1.0, 0.232], ["N", 0.6667, 0.1667, 0.232], ["N", 0.8333, 0.5, 0.232], ["N", 0.0, 0.8333, 0.232], ["N", 1.0, 0.3333, 0.232], ["H", 0.3333, 1.0, 0.2534], ["H", 0.1667, 0.1667, 0.2534], ["H", 0.3333, 0.5, 0.2534], ["H", 0.5, 0.8333, 0.2534], ["H", 0.6667, 0.6667, 0.2534], ["H", 0.6667, 0.1667, 0.2534], ["H", 0.8333, 0.5, 0.2534], ["H", 0.0, 0.8333, 0.2534], ["H", 1.0, 0.3333, 0.2534], ["O", 0.4734, 0.9616, 0.961], ["O", 0.718, 0.6237, 0.8579], ["O", 0.2115, 0.9717, 0.7809], ["Hf", 0.4202, 0.1467, 0.8627], ["B", 0.5269, 0.4343, 0.7785], ["Hf", 0.0926, 0.9312, 0.8159], ["O", 0.4279, 0.2957, 0.7758], ["O", 0.0058, 0.7264, 0.8168], ["Hf", 0.5944, 0.6613, 0.6588], ["O", 0.3724, 0.995, 0.7471], ["O", 0.0405, 0.3892, 0.8555], ["O", 0.3105, 0.3401, 0.9146], ["B", 0.4979, 0.5223, 0.7318], ["B", 0.3022, 0.9257, 0.7707], ["O", 0.948, 0.4983, 0.8012], ["O", 0.9678, 0.009, 0.8053], ["O", 0.3231, 0.7389, 0.6252], ["Hf", 0.3433, 0.1598, 0.745], ["O", 0.3791, 0.122, 0.9051], ["O", 0.976, 0.9112, 0.857], ["O", 0.4721, 0.3375, 0.8535], ["O", 0.0067, 0.541, 0.9626], ["O", 0.0446, 0.7505, 0.6937], ["O", 0.587, 0.4897, 0.8037], ["Hf", 0.7815, 0.5219, 0.8847], ["O", 0.1878, 0.6629, 0.7129], ["O", 0.8025, 0.0276, 0.8568], ["B", 0.7063, 0.2231, 0.9483], ["B", 0.893, 0.3678, 0.789], ["B", 0.2597, 0.6932, 0.6501], ["O", 0.6559, 0.8323, 0.6318], ["O", 0.9638, 0.9818, 0.6293], ["O", 0.15, 0.362, 0.6921], ["Hf", 0.453, 0.2964, 0.9307], ["O", 0.3427, 0.1334, 0.9591], ["O", 0.9548, 0.2493, 0.9045], ["Hf", 0.5159, 0.5292, 0.8382], ["Hf", 0.8293, 0.0623, 0.8145], ["B", 0.2444, 0.0338, 0.6416], ["O", 0.1741, 0.155, 0.7322], ["O", 0.4635, 0.4464, 0.9612], ["O", 0.9912, 0.015, 0.9614], ["Hf", 0.741, 0.1298, 0.8852], ["Hf", 0.0351, 0.1727, 0.7096], ["B", 0.68, 0.1679, 0.629], ["O", 0.2024, 0.0296, 0.6685], ["O", 0.4752, 0.658, 0.9157], ["O", 0.8695, 0.2519, 0.8036], ["O", 0.6395, 0.289, 0.9599], ["O", 0.3826, 0.6758, 0.9638], ["O", 0.8852, 0.6321, 0.6331], ["O", 0.1568, 0.8994, 0.6281], ["O", 0.8594, 0.7196, 0.9611], ["Hf", 0.832, 0.9897, 0.6546], ["Hf", 0.0126, 0.8579, 0.6645], ["O", 0.8093, 0.3343, 0.871], ["O", 0.9186, 0.2129, 0.7359], ["Hf", 0.3339, 0.5009, 0.9396], ["O", 0.5582, 0.046, 0.6277], ["O", 0.6956, 0.429, 0.6899], ["O", 0.239, 0.7778, 0.6683], ["O", 0.186, 0.5014, 0.9115], ["Hf", 0.7743, 0.822, 0.8746], ["Hf", 0.0018, 0.3952, 0.934], ["O", 0.8468, 0.3562, 0.7119], ["B", 0.5774, 0.3987, 0.7047], ["Hf", 0.5294, 0.8385, 0.9373], ["Hf", 0.3106, 0.9532, 0.9322], ["B", 0.1566, 0.7309, 0.6929], ["O", 0.8305, 0.7113, 0.9071], ["O", 0.1288, 0.1536, 0.8704], ["O", 0.9669, 0.9963, 0.6868], ["O", 0.6955, 0.2985, 0.627], ["O", 0.7047, 0.9123, 0.9095], ["O", 0.572, 0.0985, 0.8654], ["Hf", 0.4395, 0.7873, 0.8098], ["Hf", 0.3881, 0.6928, 0.8777], ["O", 0.5725, 0.7404, 0.8612], ["O", 0.3376, 0.1492, 0.628], ["O", 0.7934, 0.7822, 0.668], ["O", 0.5184, 0.5205, 0.6301], ["O", 0.62, 0.4029, 0.9067], ["B", 0.8107, 0.4169, 0.6916], ["O", 0.2075, 0.5563, 0.6593], ["O", 0.1328, 0.8387, 0.9121], ["O", 0.2612, 0.024, 0.84], ["O", 0.1453, 0.38, 0.9616], ["O", 0.9429, 0.5439, 0.8499], ["O", 0.8288, 0.2382, 0.9617], ["O", 0.9559, 0.9825, 0.9012], ["O", 0.33, 0.4954, 0.8645], ["B", 0.9359, 0.4162, 0.8578], ["O", 0.6407, 0.9268, 0.8046], ["O", 0.9875, 0.4848, 0.6254], ["O", 0.5493, 0.5103, 0.7047], ["O", 0.4654, 0.6906, 0.6814], ["O", 0.6705, 0.1567, 0.9234], ["B", 0.9674, 0.5925, 0.8214], ["O", 0.1166, 0.3038, 0.6272], ["Hf", 0.2899, 0.5686, 0.7009], ["Hf", 0.9979, 0.6931, 0.937], ["B", 0.8741, 0.3073, 0.7366], ["O", 0.4278, 0.608, 0.8118], ["O", 0.3542, 0.7825, 0.8465], ["B", 0.0304, 0.0201, 0.8764], ["O", 0.1685, 0.8258, 0.9631], ["O", 0.9019, 0.4679, 0.6683], ["O", 0.8613, 0.365, 0.761], ["O", 0.3841, 0.5354, 0.7333], ["O", 0.9036, 0.176, 0.6756], ["O", 0.3242, 0.8303, 0.7845], ["O", 0.8079, 0.1595, 0.6277], ["B", 0.9118, 0.5289, 0.6413], ["Hf", 0.0315, 0.3578, 0.6551], ["O", 0.4906, 0.2778, 0.7173], ["Hf", 0.1544, 0.3382, 0.8816], ["Hf", 0.8499, 0.881, 0.9372], ["O", 0.9299, 0.5192, 0.9125], ["O", 0.394, 0.8476, 0.9095], ["O", 0.5701, 0.5178, 0.7545], ["O", 0.6878, 0.853, 0.963]]}, "definitions": "The barrier for holes is the channel's valence edge less the insulator's, and that for electrons is the insulator's conduction edge less the channel's. By our own rule, the glass's valence edge passes over one filled level for every 20 anions, which in oxides usually puts it 0.2 to 0.7 eV under the highest, and with nitrogen can put it further. Its conduction edge passes over up to as many empty levels that are spread over fewer than ten atoms.", "run_times": ["r²SCAN and HSE06 on the channel's crystal (4 atoms): 11 s on 16 vCPUs (Intel Xeon).", "melt, quench and vibrations of the glass with PET-MAD, 6 runs (112 atoms): 1,293 to 2,456 s each on 4 vCPUs (AMD EPYC, Intel Xeon).", "r²SCAN relaxation of the glass in the DFT code, 6 runs (112 atoms): 254 to 1,064 s each on 16 vCPUs (AMD EPYC, Intel Xeon).", "levels of the glass in the DFT code, once with HSE06 and twice with dielectric-dependent PBE0, 6 runs (112 atoms): 406 to 943 s each on 16 vCPUs (AMD EPYC, Intel Xeon).", "melt and quench of the insulator on the channel with PET-MAD, 10 runs (289 atoms): 591 to 1,967 s each on 16 vCPUs (AMD EPYC, Intel Xeon).", "r²SCAN relaxation of the stack in the DFT code, 10 runs (379 atoms): 438 to 1,733 s each on 16 vCPUs (Intel Xeon)."]}